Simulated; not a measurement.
{"formula": "Y5RhIr4", "space_group": "P4/mmm", "property": "relaxed structure and formation energy", "method": {"name": "r²SCAN", "program": "dft", "known_error": "On alloys and other crystals with few anions or none in our tests, it missed measured formation enthalpies by 0.05 eV per atom and volumes by 1.5% on average. Its competing phases and elements may have used any of our builds. Put on one zero, their energies agreed within 0.13 meV per atom in nine of ten, but about one magnetic run in fifty ended in another state."}, "notes": ["A learned potential took the relaxation's first steps, and DFT finished it. No distortion of lower symmetry was looked for, except any that an order of spins or orbitals brings, so the crystal may be unstable against one.", "The hull is built from a list of measured and predicted phases of these elements, in the same method. Most of those were relaxed by a learned potential and then loosely by DFT, which in a few left the potential's cell as it was.", "In our tests the cohesive energies of 22 transition metals missed by 0.4 eV per atom on average, and a compound carries its elements' errors in proportion.", "The states at the Fermi level are averaged over about 0.1 eV.", "A label such as Y1 counts that element's sites, in the structure's order.", "The formation energy is relative to hcp Y (ferromagnetic in r²SCAN, unlike the real metal; the moments lower that metal by about 40 meV per Y atom), fcc Rh and fcc Ir.", "Our list of phases has no other structure of this formula, so none was compared."], "caution": "Some of these results are doubtful; see the notes after them.", "structure": {"cell": {"a": 3.432, "c": 16.941}, "sites": [["Y", "1a", 0, 0, 0], ["Y", "2g", 0, 0, 0.2001], ["Y", "2g", 0, 0, 0.3996], ["Rh", "1d", 0.5, 0.5, 0.5], ["Ir", "2h", 0.5, 0.5, 0.1001], ["Ir", "2h", 0.5, 0.5, 0.3012]], "relaxed_in": "r²SCAN", "before_relaxation": {"source": "a calculated one from the Alexandria database", "space_group": "P4/mmm", "cell": {"a": 3.37, "c": 17.862}, "sites": [["Y", "1a", 0, 0, 0], ["Y", "2g", 0, 0, 0.2003], ["Y", "2g", 0, 0, 0.3996], ["Rh", "1d", 0.5, 0.5, 0.5], ["Ir", "2h", 0.5, 0.5, 0.1002], ["Ir", "2h", 0.5, 0.5, 0.3011]]}}, "values": {"formation_energy_eV_per_atom": -0.868, "energy_above_hull_meV_per_atom": 6, "cohesive_energy_eV_per_atom": 6.32, "band_gap_eV": 0.0, "states_at_fermi_level_per_eV_per_atom": 0.26, "unenhanced_sommerfeld_coefficient_mJ_per_K2_per_mol_of_atoms": 0.62, "density_g_per_cm3": 10.96, "volume_Å3_per_atom": 19.95, "magnetic_order": "antiferromagnetic", "kind_of_order_is_decided_in_this_method": false, "net_moment_μB_per_formula_unit": 0.0, "dimensions_of_bonding": 3, "is_polar": false, "nearest_neighbours_Å": {"Y–Ir": 2.94, "Y–Rh": 2.96}, "neighbours": {"Y1": "8 Ir at 2.96 Å and 6 Y (2 at 3.39 and 4 at 3.43 Å)", "Y2": "8 Ir (4 at 2.96 and 4 at 2.97 Å) and 6 Y (1 at 3.38, 1 at 3.39 and 4 at 3.43 Å)", "Y3": "4 Ir at 2.94 Å, 4 Rh at 2.96 Å and 6 Y (1 at 3.38, 1 at 3.40 and 4 at 3.43 Å)", "Rh": "8 Y at 2.96 Å, 2 Ir at 3.37 Å and 4 Rh at 3.43 Å", "Ir1": "8 Y at 2.96 Å and 6 Ir (1 at 3.39, 1 at 3.41 and 4 at 3.43 Å)", "Ir2": "8 Y (4 at 2.94 and 4 at 2.97 Å), 1 Rh at 3.37 Å and 5 Ir (1 at 3.41 and 4 at 3.43 Å)"}, "lowest_mixture_of_other_formulas": [{"formula": "Y4Ir3", "space_group": "R-3m", "share_of_atoms": 0.42, "formation_energy_eV_per_atom": -0.859, "structure_is_from": "Alexandria"}, {"formula": "Y2RhIr", "space_group": "Fm-3m", "share_of_atoms": 0.4, "formation_energy_eV_per_atom": -0.891, "structure_is_from": "the Materials Project"}, {"formula": "YIr2", "space_group": "Fd-3m", "share_of_atoms": 0.18, "formation_energy_eV_per_atom": -0.872, "structure_is_from": "the Materials Project"}], "energy_above_that_mixture_meV_per_atom": 6}, "notes_on_the_results": {"notes": ["The magnetic order is undecided, since the lowest states are too close to rank with confidence. DFT often gives a metal weak moments that the real one lacks, so this one's may not be real.", "It has no gap, as the valence and conduction bands overlap, by at least 0.35 eV.", "Its bands and formation energy have no values with spin–orbit coupling, since the further runs for that didn't find the crystal's magnetic state again. Those runs have no gap, with the coupling or without it.", "The calculation leaves out spin–orbit coupling, which would change its few states at the Fermi level."]}, "run_times": {"relaxation_and_ground_state": ["The learned potential PET-MAD, first guess at the structure, which DFT may not use (10 atoms): 9 s on 4 vCPUs (Intel Xeon).", "r²SCAN single point, 13 runs (10 atoms): from 12 s (200 k-points, light settings) to 64 s (400 k-points, spin-polarised) on 4 vCPUs (AMD EPYC), summing to 6.6 min.", "r²SCAN single point, 18 runs (spin-polarised): from 10 s (20 atoms, 100 k-points, light settings) to 81 s (40 atoms, 108 k-points, light settings) on 16 vCPUs (AMD EPYC), summing to 7.8 min.", "r²SCAN relaxation, 2 runs (10 atoms, 256 k-points, spin-polarised): 20 s (6 steps) and 28 s (7 steps) on 16 vCPUs.", "r²SCAN single point, 4 runs (20 atoms, 100 k-points, spin-polarised, light settings): 21 to 27 s each on 16 vCPUs (AMD EPYC), summing to 98 s.", "r²SCAN single point with band energies, 4 runs (20 atoms, 200 k-points, spin-polarised): from 31 s (bands at 37 k-points) to 88 s (bands at 224 k-points) on 16 vCPUs (AMD EPYC), summing to 4.2 min.", "r²SCAN single point with density of states, 2 runs (20 atoms, 81 k-points, 648-point k-mesh for the density of states, spin-polarised): 44 to 66 s each on 16 vCPUs (AMD EPYC).", "r²SCAN+SOC single point with density of states (20 atoms, 81 k-points, 648-point k-mesh for the density of states): 2.3 min on 16 vCPUs (AMD EPYC).", "r²SCAN+SOC single point with band energies (20 atoms, 81 k-points, bands at 13 k-points): 59 s on 16 vCPUs (AMD EPYC).", "Together these used 5.6 vCPU-hours."]}}